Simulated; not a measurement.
{"formula": "NaPuO(PO4)", "space_group": "C2/c", "property": "effective masses", "method": {"name": "r²SCAN without spin–orbit coupling or phonons, as the bare bands' conductivity masses, averaged over each edge's carriers at 300 K", "program": "The DFT code and BoltzTraP2 26.3.1"}, "notes": ["A carrier's mass is the harmonic mean over directions.", "The distance to the next band is the least at one k-point, among the states within 0.1 eV of the edge.", "A density-of-states mass is that of one band with both spins which would hold as many carriers.", "The moments are held in their order, which a real crystal may have lost at 300 K. Another order, even of nearly the same energy, can halve or double a heavy mass.", "Values are capped at 50 mₑ. A heavier mass is only rough, and the interpolation's noise can make it far too light.", "In reality an actinide's 5f bands are much changed by spin–orbit coupling and by correlation, which are left out, so the figures for any edge that is made of them are only a rough guide.", "Coordinates of k are in the reciprocal axes of the conventional cell.", "The remaining notes are on the crystal's structure and ground state.", "A partly filled 5f shell has several states in r²SCAN, and a calculation can end in one that is up to 0.1 eV per atom above the lowest, with another gap and another ranking of the magnetic orders.", "r²SCAN puts the filled 5f levels of plutonium too high and the empty ones too low, so the real gap may be much wider than r²SCAN's, as it was by 1.5 to 2 eV in our tests of three dioxides.", "With spin–orbit coupling a gap in r²SCAN is usually too narrow, so it needn't be nearer the real one than the gap without.", "r²SCAN can choose the wrong magnetic order, or give one to a crystal that really has none."], "caution": "Some of these results are doubtful; see the notes after them.", "values": {"electron_mass_mₑ": 5.0, "electron_masses_by_direction_mₑ": {"along c": 1.7, "normal to the bc plane": "over 50", "along b": "over 50"}, "electron_density_of_states_mass_mₑ": 9.0, "effective_density_of_conduction_states_at_300_K_per_cm3": 6.7e+20, "conduction_bottom_at": "near k = (0.37, 0, −0.02)", "distance_to_the_next_conduction_band_of_its_spin_eV": 0.19, "distance_to_the_conduction_bottom_of_the_other_spin_eV": 1.36, "hole_mass_mₑ": 6.0, "hole_masses_by_direction_mₑ": {"along c": 2.0, "along b": "over 50", "normal to the bc plane": "over 50"}, "hole_density_of_states_mass_mₑ": 10, "effective_density_of_valence_states_at_300_K_per_cm3": 8.5e+20, "valence_top_at": "zone-boundary point k = (0, 1, 0)", "distance_to_the_next_valence_band_of_its_spin_eV": 0.21, "distance_to_the_valence_top_of_the_other_spin_eV": 1.76}, "structure": {"cell": {"a": 7.295, "b": 9.036, "c": 7.747, "beta": 115.03}, "sites": [["Na", "4e", 0, 0.3374, 0.25], ["Pu", "4a", 0, 0, 0], ["P", "4e", 0, 0.6703, 0.25], ["O", "4e", 0, 0.087, 0.25], ["O", "8f", 0.0855, 0.2313, 0.638], ["O", "8f", 0.1658, 0.4327, 0.8886]], "relaxed_in": "r²SCAN", "starting_structure": "a calculated one from the Alexandria database"}, "ground_state": {"method": "r²SCAN", "program": "dft", "energy_above_hull_meV_per_atom": 30, "magnetic_order": "ferromagnetic", "kind_of_order_is_decided_in_this_method": false}, "notes_on_the_results": {"notes": ["The conduction band comes within 0.02 eV of its bottom at the zone-boundary point k = (0.5, 0.5, 0) too.", "Electrons, whose edge lies at a point near k = (0.37, 0, −0.02): 1.72 mₑ along c, 75 normal to the bc plane and 150 along b, with a harmonic mean of 5.00. Their band comes within 0.02 eV of that edge at the zone-boundary point k = (0.5, 0.5, 0), where the gap counts as direct. Their density-of-states mass, that of one band with both spins which would hold as many carriers as all their valleys do, is 8.97 mₑ. At the edge's own wavevector, the next band of its spin lies 0.31 eV higher. Among the states within 0.1 eV of the edge, that vertical distance falls to about 0.19 eV. The other spin's edge lies about 1.36 eV higher.", "The valence band comes within 0.02 eV of its top at the zone-boundary point k = (0.5, 0.5, 0) too.", "Holes, whose edge lies at the zone-boundary point k = (0, 1, 0): 2.00 mₑ along c, 870 along b and 1400 normal to the bc plane, with a harmonic mean of 5.98. Their band comes within 0.02 eV of that edge at the zone-boundary point k = (0.5, 0.5, 0), where the gap counts as direct. Their density-of-states mass, that of one band with both spins which would hold as many carriers as all their valleys do, is 10.5 mₑ. At the edge's own wavevector, the next band of its spin lies 0.29 eV lower. Among the states within 0.1 eV of the edge, that vertical distance falls to about 0.21 eV. The other spin's edge lies about 1.76 eV lower.", "HSE06 puts a band edge in another valley, so the masses may differ from these.", "The gap of these bands, 0.92 eV, is well under HSE06's, 2.79, so their edges may be other states than the real ones, or have other shapes.", "The remaining notes are on the crystal's structure and ground state.", "The ground state's moments on plutonium are the spins alone, without the orbital moments that spin–orbit coupling brings. The real moments on plutonium, and their order, may be quite different, or they may vanish.", "The magnetic order is undecided, since the lowest states are too close to rank with confidence."], "on_the_method": {"known_error": "We have no test on magnets or on bands as narrow as its electrons' and holes', whose masses depend strongly on the functional, and whose real carriers often hop as small polarons."}}, "run_times": {"this_property": ["r²SCAN single point with band energies, 6 runs (16 atoms, 192 k-points, spin-polarised): from 43 s (bands at 54 k-points) to 3.2 min (bands at 320 k-points) on 16 vCPUs, summing to 9.9 min.", "BoltzTraP2, band interpolation and Boltzmann transport (16 atoms, 8 bands, 383 irreducible k-points): 6 s on 4 vCPUs (AMD EPYC).", "Together these used 2.7 vCPU-hours."]}}